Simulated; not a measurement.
{"formula": "RbRa2Ni2F9", "space_group": "R3m", "property": "band gap", "method": {"name": "HSE06, without phonons or spin–orbit coupling, but for the values that name the coupling", "program": "dft", "known_error": "In our tests on 44 magnetic insulators of 3d metals, HSE06 missed the measured gap, mostly an edge of absorption, by 0.7 eV on average, and was usually too wide."}, "notes": ["The least direct gap is taken within one spin.", "HSE06's band edges were sought on its k-mesh, at points where the ground state's bands lie at or near their edges, and where its own levels pointed to a narrower gap. So a place that symmetry doesn't fix is usually taken from those bands, and is only rough.", "Excitations within a partly filled d shell can absorb light far below this gap.", "That is with the moments along c, and is only an estimate, since a magnet's band edges may be other states in the two methods.", "Coordinates of k are in the reciprocal axes of the conventional cell.", "The remaining notes are on the crystal's structure and ground state.", "Nearly all the compounds of Ra from which the hull is built are copies of like elements' compounds, so a missing competing phase is likelier than usual.", "r²SCAN+U can choose the wrong magnetic order, or give one to a crystal that really has none."], "values": {"band_gap_eV": 6.37, "gap_type": "between opposite spins", "valence_top_at": "near k = (0.2, 0.4, 1)", "conduction_bottom_at": "zone-boundary point k = (0.5, 0, 0.5)", "least_direct_gap_eV": 6.39, "least_direct_gap_at": "zone-boundary point k = (0.5, 0, 0.5)", "band_gap_with_spin_orbit_eV": 6.34, "sizes_of_the_largest_moments_within_atomic_spheres_μB": {"Ni": 1.74}}, "structure": {"cell": {"a": 5.854, "c": 21.418}, "sites": [["Rb", "3a", 0, 0, 0], ["Ra", "3a", 0, 0, 0.2149], ["Ra", "3a", 0, 0, 0.4207], ["Ni", "3a", 0, 0, 0.6057], ["Ni", "3a", 0, 0, 0.8244], ["F", "9b", 0.1633, 0.8367, 0.5456], ["F", "9b", 0.1661, 0.8339, 0.3183], ["F", "9b", 0.1655, 0.8345, 0.7771]], "relaxed_in": "r²SCAN+U (U = 2.4 eV on Ni)", "starting_structure": "a guess, made by putting other elements into another crystal's structure, with its cell estimated from like compounds, by learned potentials and a fit to DFT's volumes"}, "ground_state": {"method": "r²SCAN+U", "program": "dft", "energy_above_hull_meV_per_atom": 0, "band_gap_eV": 5.23, "band_gap_with_spin_orbit_eV": 5.21, "magnetic_order": "ferrimagnetic"}, "notes_on_the_results": {"notes": ["The valence top is in the spin of the negative moments, and the conduction bottom in the other.", "The gap with spin–orbit coupling is HSE06's, less the 0.03 eV that the coupling takes from the gap in r²SCAN+U on this structure.", "The remaining notes are on the crystal's structure and ground state.", "Its opposed Ni moments are equal, as in an antiferromagnet, and it counts as ferrimagnetic only because no symmetry relates their sites."]}, "run_times": {"this_property": ["HSE06 single point with band energies (14 atoms, 25 k-points, bands at 3 k-points, spin-polarised): 77 s on 16 vCPUs (Intel Xeon)."]}}